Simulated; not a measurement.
{"material": "amorphous Si₅₁N₄₉ at 2.488 g/cm³", "family": "covalent amorphous films", "design": {"base": "Si", "second": "N", "second_percent": 49, "third": null, "third_percent": 0, "fourth": null, "fourth_percent": 0, "packing": 86}, "nominal_atomic_percent": {"N": 49.0, "Si": 51.0}, "method": "One cell of this glass, which learned potentials quenched from the melt and DFT then relaxed. One cell's values scatter about the glass's. Springs hindered gas molecules from forming while it was hot, and where there is Si they also hinder any O from bonding to C or H. The density is an input. So fast a quench leaves far more dangling bonds than a real film has, and the composition may really crystallise or unmix. VASP then calculated the cells in r²SCAN+rVV10 at one k-point, without spin. A cell counts as relaxed if no force is over 0.15 eV/Å. A learned potential proposes how the ions follow a strain or a field, and directions in which it slides are pinned. That can leave one cell's modulus a fifth too high. The moduli are Voigt's averages, an upper bound. Neighbours are counted within 0.4 Å of the sum of their covalent radii but not across four-membered rings, and their means are over the atoms other than hydrogen. The mean bond length averages each kind of bond's median, and leaves out bonds to hydrogen. The formation energy is from the elements' crystals and molecules, whose runs had their own cutoff and k-meshes, with no correction. The electrons' responses are plain r²SCAN's. The spectrum is of independent electrons on a finer mesh, with the empty bands raised by HSE06's shift. The index is at 633 nm, from ε∞ in a finite field, with that spectrum's dispersion. A defect's absorption can pull a cell's index below √ε∞.", "check_against_measurements": {"summary": "Against measurements on deposited films, at their measured densities, this method's mean error, and its root-mean-square error in a change, were: Young's modulus 15% high and 31% (9 cases, and 4 with no value); index 31% high and 76% (10 cases, and 7 with no value); dielectric constant κ 4% low and 23% (13 cases, and 1 with no value). Over amorphous materials of all sorts, they were 1% high and 2% for 50 bond lengths, and 1% high and 13% for 53 coordination numbers. The index did no better than predicting no change. No formation energy or thermal conductivity was compared.", "properties": {"Young's modulus": {"bar": "missed, with an error in a change of 31%, against a bar of 22% and 143% for predicting no change", "least_change_taken_as_resolved": "37%"}, "dielectric constant κ": {"bar": "missed, with an error in a change of 23%, against a bar of 15% and 40% for predicting no change", "least_change_taken_as_resolved": "27%"}, "mean bond length": {"bar": "missed, with an error in a change of 2.7% among films, against a bar of 2% and 22% for predicting no change", "least_change_taken_as_resolved": "4%"}, "mean coordination number": {"bar": "missed, with an error in a change of 13% (15% among films), against a bar of 10% and 69% for predicting no change", "least_change_taken_as_resolved": "17%"}}, "failed": {"refractive index": "an error in a change of 76%, against a bar of 3.5% and 18% for predicting no change"}}, "atoms_in_the_cell": {"N": 48, "Si": 50}, "density_g_per_cm3": 2.488, "youngs_modulus_gpa": 175.823, "mean_coordination": 3.429, "mean_bond_length_angstrom": 1.86, "formation_energy_ev_per_atom": -0.778, "pressure_gpa": -9.351, "bulk_modulus_gpa": 87.228, "shear_modulus_gpa": 75.522, "hse06_gap_between_levels_at_gamma_ev": 0.737, "failures": ["It gave no response to a field. Its ε∞ was very uneven or far too large, as a level in the gap can make it, and is left out."], "structure_from_the_learned_potential": {"cubic_cell_side_angstrom": 11.149, "positions_angstrom": {"N": [[5.078, 9.17, 0.872], [4.271, 1.301, 5.505], [1.384, 9.071, 2.905], [3.306, 11.093, 0.855], [2.06, 11.042, 9.403], [5.84, 8.95, 3.665], [5.532, 6.471, 4.962], [6.853, 2.703, 5.903], [4.472, 4.003, 6.46], [4.036, 7.117, 7.768], [2.692, 2.305, 10.96], [5.52, 2.772, 0.52], [3.197, 4.957, 4.166], [0.786, 9.518, 0.295], [5.939, 0.364, 10.492], [9.436, 10.936, 0.772], [4.229, 6.702, 10.776], [2.799, 2.234, 2.903], [1.612, 6.888, 0.884], [8.193, 2.061, 10.535], [3.883, 1.703, 8.262], [2.047, 11.03, 4.309], [1.995, 5.709, 6.606], [10.959, 4.237, 7.356], [3.844, 9.991, 7.381], [5.755, 8.906, 9.242], [1.862, 2.841, 5.624], [10.679, 0.672, 10.076], [8.371, 8.0, 4.616], [0.834, 0.668, 1.712], [5.765, 0.446, 2.278], [4.132, 4.295, 9.472], [3.112, 8.922, 9.945], [4.061, 7.045, 2.495], [3.028, 7.838, 5.018], [6.339, 2.86, 8.704], [5.219, 3.17, 3.502], [6.149, 0.052, 7.597], [1.854, 5.774, 9.352], [7.092, 0.038, 4.935], [3.536, 4.562, 1.332], [7.997, 9.923, 2.632], [10.261, 10.413, 3.439], [6.282, 8.73, 6.41], [8.267, 10.594, 9.247], [1.195, 2.306, 8.421], [1.494, 8.578, 7.456], [10.204, 7.799, 2.24]], "Si": [[7.962, 1.588, 5.085], [8.968, 0.488, 10.436], [3.647, 3.785, 2.921], [2.346, 10.119, 10.874], [10.445, 4.615, 0.568], [0.815, 5.548, 7.906], [8.368, 2.295, 2.873], [6.521, 10.504, 9.198], [2.57, 7.393, 6.64], [0.72, 8.252, 1.568], [9.096, 0.084, 2.392], [9.261, 3.464, 10.064], [5.714, 5.653, 6.525], [10.256, 6.849, 8.854], [2.479, 1.548, 9.289], [10.803, 2.049, 9.123], [4.642, 8.391, 10.518], [5.043, 8.651, 7.651], [4.494, 0.462, 7.145], [0.555, 2.728, 6.828], [5.06, 10.932, 0.792], [2.722, 1.464, 4.587], [2.78, 9.303, 3.88], [2.739, 4.375, 5.741], [3.942, 6.558, 4.156], [9.582, 6.15, 2.042], [2.404, 1.371, 1.366], [7.108, 10.301, 6.441], [6.479, 2.07, 10.336], [9.614, 1.439, 6.883], [6.049, 2.229, 2.218], [0.73, 6.149, 10.651], [9.315, 4.759, 7.948], [9.975, 4.074, 2.995], [9.383, 7.034, 5.762], [11.088, 11.024, 0.41], [7.628, 2.996, 7.47], [3.968, 3.52, 11.123], [6.617, 10.475, 3.403], [9.229, 8.911, 3.305], [5.263, 2.75, 5.248], [9.149, 10.363, 7.659], [3.322, 6.307, 1.107], [2.522, 9.649, 8.441], [4.591, 8.709, 2.509], [6.543, 7.947, 4.872], [3.583, 5.99, 9.31], [10.787, 8.504, 7.28], [0.783, 10.687, 3.134], [4.696, 3.244, 8.212]]}}, "structure_relaxed_by_dft": {"cubic_cell_side_angstrom": 11.149, "positions_angstrom": {"N": [[5.072, 9.163, 0.887], [4.27, 1.293, 5.521], [1.382, 9.053, 2.894], [3.313, 11.095, 0.861], [2.078, 11.048, 9.417], [5.824, 8.947, 3.668], [5.531, 6.457, 4.96], [6.84, 2.676, 5.906], [4.48, 4.004, 6.461], [4.033, 7.128, 7.782], [2.722, 2.297, 10.973], [5.547, 2.768, 0.524], [3.2, 4.939, 4.184], [0.797, 9.509, 0.299], [5.956, 0.356, 10.501], [9.44, 10.96, 0.772], [4.23, 6.697, 10.787], [2.805, 2.219, 2.922], [1.615, 6.868, 0.896], [8.214, 2.062, 10.537], [3.908, 1.7, 8.265], [2.056, 11.004, 4.307], [2.007, 5.704, 6.628], [10.955, 4.255, 7.368], [3.852, 9.983, 7.392], [5.766, 8.901, 9.249], [1.858, 2.817, 5.665], [10.703, 0.68, 10.071], [8.361, 7.958, 4.563], [0.842, 0.656, 1.713], [5.76, 0.444, 2.28], [4.142, 4.288, 9.483], [3.144, 8.938, 9.957], [4.056, 7.037, 2.501], [3.033, 7.822, 5.018], [6.367, 2.86, 8.703], [5.215, 3.159, 3.51], [6.16, 0.028, 7.608], [1.859, 5.791, 9.364], [7.087, 0.017, 4.938], [3.551, 4.555, 1.346], [7.987, 9.933, 2.614], [10.254, 10.412, 3.405], [6.288, 8.722, 6.4], [8.288, 10.594, 9.24], [1.229, 2.356, 8.479], [1.502, 8.562, 7.462], [10.17, 7.821, 2.136]], "Si": [[7.957, 1.579, 5.048], [8.985, 0.494, 10.43], [3.645, 3.776, 2.931], [2.354, 10.111, 10.891], [10.546, 4.505, 0.707], [0.804, 5.579, 7.936], [8.415, 2.373, 2.866], [6.543, 10.492, 9.21], [2.588, 7.383, 6.656], [0.673, 8.221, 1.57], [9.075, 0.112, 2.391], [9.258, 3.516, 10.155], [5.751, 5.586, 6.475], [10.202, 6.816, 8.952], [2.515, 1.551, 9.307], [10.9, 2.163, 9.319], [4.661, 8.377, 10.529], [5.06, 8.641, 7.656], [4.511, 0.448, 7.154], [0.533, 2.733, 6.88], [5.065, 10.931, 0.8], [2.721, 1.447, 4.599], [2.751, 9.276, 3.887], [2.72, 4.367, 5.758], [3.939, 6.537, 4.155], [9.099, 6.442, 1.427], [2.405, 1.367, 1.381], [7.135, 10.29, 6.452], [6.503, 2.066, 10.341], [9.576, 1.477, 6.871], [6.1, 2.226, 2.236], [0.71, 6.052, 10.706], [9.313, 4.757, 7.971], [9.708, 4.505, 2.958], [9.444, 6.894, 5.567], [11.091, 11.007, 0.415], [7.651, 3.028, 7.458], [3.993, 3.517, 11.139], [6.611, 10.47, 3.397], [9.228, 8.878, 3.226], [5.265, 2.742, 5.247], [9.197, 10.372, 7.669], [3.31, 6.301, 1.114], [2.526, 9.642, 8.457], [4.58, 8.699, 2.512], [6.562, 7.937, 4.857], [3.584, 5.987, 9.321], [10.791, 8.406, 7.292], [0.774, 10.67, 3.124], [4.72, 3.241, 8.226]]}}, "run_times": ["melt and quenches on learned NEPs in LAMMPS, and an anneal on PET-MAD-S 1.6, 6 runs (98 to 102 atoms): 2,853 to 3,122 s each on 4 vCPUs (Intel Xeon).", "r²SCAN+rVV10 relaxation in VASP, 6 runs (98 to 102 atoms): 451 to 1,208 s each on 16 vCPUs (AMD EPYC, Intel Xeon).", "r²SCAN response to a field in VASP, 4 runs (98 to 102 atoms): 1,047 to 1,929 s each on 16 vCPUs (AMD EPYC, Intel Xeon).", "r²SCAN response to a field in VASP (again, by damped steps, as the Born charges had missed their sum rule), 4 runs (98 to 102 atoms): 3,651 to 7,440 s each on 16 vCPUs (AMD EPYC, Intel Xeon).", "r²SCAN+rVV10 force constants in VASP, 4 runs (98 to 102 atoms): 629 to 1,520 s each on 16 vCPUs (AMD EPYC).", "r²SCAN+rVV10 elastic constants in VASP, 6 runs (98 to 102 atoms): 781 to 1,291 s each on 16 vCPUs (AMD EPYC, Intel Xeon).", "HSE06 levels in VASP, 4 runs (98 to 102 atoms): 107 to 195 s each on 16 vCPUs (AMD EPYC).", "r²SCAN optical spectrum in VASP, 4 runs (98 to 102 atoms): 475 to 552 s each on 16 vCPUs (AMD EPYC)."]}